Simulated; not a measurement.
{"formula": "CsSrH2F", "space_group": "P4/mmm", "property": "electric field gradients and quadrupole couplings", "method": {"name": "r²SCAN", "program": "dft", "known_error": "In our tests on 74 crystals, 83 quadrupole couplings of various elements lay typically 10% from the measured ones, and within 25% four times in five, though small ones can be far off."}, "notes": ["The gradients are for atoms at rest. Vzz is the tensor's principal value of largest size. A coupling is the size of eQVzz/h, for the isotope's tabulated quadrupole moment Q (Stone, IAEA, INDC(NDS)-0833, 2021).", "Our tests had no ²H.", "The remaining notes are on the crystal's structure and ground state.", "The gap in r²SCAN is typically 20 to 30% too narrow, by our tests."], "values": {"sites": {"Cs": {"Vzz_1e21_V_per_m2": -0.43, "asymmetry": 0.0, "Vzz_axis": "along c", "isotope": "133Cs", "quadrupole_coupling_size_MHz": 0.036, "highest_NQR_line_MHz": 0.008}, "Sr": {"Vzz_1e21_V_per_m2": -3.56, "asymmetry": 0.0, "isotope": "87Sr", "quadrupole_coupling_size_MHz": 26.2, "highest_NQR_line_MHz": 4.37}, "H": {"Vzz_1e21_V_per_m2": 0.35, "asymmetry": 0.01, "isotope": "2H", "quadrupole_coupling_size_MHz": 0.024, "highest_NQR_line_MHz": 0.018}, "F": {"Vzz_1e21_V_per_m2": -0.68, "asymmetry": 0.0}}}, "structure": {"cell": {"a": 4.845, "c": 4.767}, "sites": [["Cs", "1a", 0, 0, 0], ["Sr", "1d", 0.5, 0.5, 0.5], ["H", "2e", 0, 0.5, 0.5], ["F", "1c", 0.5, 0.5, 0]], "relaxed_in": "r²SCAN", "starting_structure": "a calculated one from the Alexandria database"}, "ground_state": {"method": "r²SCAN", "program": "dft", "energy_above_hull_meV_per_atom": 30, "magnetic_order": "none"}, "run_times": {"this_property": ["r²SCAN single point with electric field gradients (5 atoms, 320 k-points): 5 s on 4 vCPUs (Intel Xeon)."]}}